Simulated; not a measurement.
{"material": "YRhSn", "space_group": "P-62m (189)", "method": "Plane-wave PAW DFT in our DFT code, on a perfect, fully ordered crystal, which may really be disordered, or stable only at another pressure or temperature. The main method, r²SCAN, relaxed it at 0 K within its space group, and searched its primitive cell for a lower electronic or magnetic state. Its Fermi surface is in r²SCAN, PBEsol, LAK (the meta-GGA of Lebeda, Aschebrock and Kümmel), HSE06 and r²SCAN with spin–orbit coupling, all from that structure and any moments, with no further search. Spin–orbit coupling is left out unless it's named. The interpolated bands were cut into sheets at a row of energies, for a thermal mean at 295 K, and Chambers's formula was summed over the electrons' semiclassical orbits on them, without magnetic breakdown. Except in any section on phonons, the scattering isn't calculated. Every state is assumed to have either the same mean free path λ or the same relaxation time, whose size then cancels from the weak-field Hall coefficient. In r²SCAN with spin–orbit coupling the sheets are the program's coarser ones, since the run with the usual ones failed. The Hall tensors for assumed scattering in r²SCAN with spin–orbit coupling, at 295 K, and any bands' parts of them, come instead from further runs, in which our own code summed the weak-field limit of Chambers's formula over the sheets' triangles, with no orbits. Those sheets were cut at the usual accuracy, though in r²SCAN with spin–orbit coupling without the program's optional refinement.", "definitions": "The Hall tensor R is that of E = (R B) × J, and is negative for electrons. Its mean is a third of its trace. The Hall density is 1/|eR|, from that mean, and counts the carriers only for a single round pocket. ρλ is the resistivity times an equal path, and its mean is that of the mean conductivity. The Hall mobility is the size of the mean R over the mean resistivity, so in an anisotropic metal it mixes directions. It's left out where the anisotropy is extreme, or puts it above the mobility for every choice of axes. The ballistic conductance is per area of the named plane. x lies along a, y in the plane of a and b, and z at right angles to both.", "tests": "Our tests, as shares of a Hall tensor's largest component (or of 0.5e-10 m³/C, if that is more), for assumed scattering: in the main method, finer meshes and sheets moved about 4,000 metals' tensors at 0 K by a median 0.3%, about one in 100 by over 10%, and the worst by 56%. Our own sum over the triangles stands in for the orbits where the usual sheets failed, where ρλ differs over tenfold between directions, or where the tensors at 0 and 295 K lie very far apart. In PBEsol, VASP with BoltzTraP2 repeated 131 cells of up to 8 atoms within a median 2.5% for equal paths and 5% for equal times, though a tenth were over about 20% off, and the worst 73%. The finer settings moved the mean transverse magnetoresistance at 100 T nm by a median 0.3% of itself and up to 20%, where it's over 0.001%. HSE06's k-mesh is twice as coarse as the others', and neither it nor the phonons' meshes were tested.", "lab_check": "Our Hall coefficients missed their lab check, which was fixed beforehand for equal paths. In 15 nonmagnetic compounds at room temperature, two of them silicides and none an aluminide, the main method's differed from the measured ones by a median 59%, with one sign wrong, and 5 of 14 elements' signs were wrong too. For equal times the compounds' differed by 57%, with no sign wrong. With the phonons' own scattering they differed by 39%, with no sign wrong, in the 14 that gave a value. Most of the measurements are of films or were read off figures, and three doubtful ones were left out. Other studies of three of our worst misses, which we looked for only afterwards, differ from those used by up to tenfold and lie nearer to ours, so these figures may overstate our errors up to twofold.", "series": ["Crystals in P-62m with 1+2 Rh, 3 Sn and 3 X in the primitive cell: Hall coefficients"], "doubts": ["Some of these results are doubtful; see the notes after them."], "with_the_phonons'_scattering": "Its phonons weren't calculated, so its stability is unchecked too.", "Hall_coefficient_at_295_K_for_assumed_scattering_1e-10_m3_C": {"r²SCAN": {"equal_mean_free_paths": {"field along a": -0.327, "field along c": 11.5, "mean": 3.61}, "equal_relaxation_times": {"field along a": 1.26, "field along c": 13.0, "mean": 5.18}}, "PBEsol": {"equal_mean_free_paths": {"field along a": -0.208, "field along c": 12.8, "mean": 4.12}, "equal_relaxation_times": {"field along a": 1.06, "field along c": 13.3, "mean": 5.14}}, "LAK": {"equal_mean_free_paths": {"field along a": 0.129, "field along c": 10.4, "mean": 3.56}, "equal_relaxation_times": {"field along a": 1.43, "field along c": 12.5, "mean": 5.12}}, "HSE06": {"equal_mean_free_paths": {"field along a": 1.07, "field along c": 6.73, "mean": 2.95}, "equal_relaxation_times": {"field along a": 2.58, "field along c": 10.7, "mean": 5.28}}, "r²SCAN with spin–orbit coupling": {"equal_mean_free_paths": {"field along a": -0.279, "field along c": 11.4, "mean": 3.61}, "equal_relaxation_times": {"field along a": 1.87, "field along c": 13.5, "mean": 5.76}}}, "its_mean_for_equal_paths": {"sign": "All 5 methods with a value have it positive, though they share that assumption.", "range_across_methods_1e-10_m3_C": 1.17, "as_percent_of_their_mean_size": 33.0}, "from_that_mean": {"r²SCAN": {"sign": "as of holes", "Hall_density_1e22_per_cm3": 1.73, "Hall_density_per_atom": 0.362, "Hall_mobility_for_each_nm_of_path_cm2_V_s": 1.78}, "PBEsol": {"sign": "as of holes", "Hall_density_1e22_per_cm3": 1.52, "Hall_density_per_atom": 0.318, "Hall_mobility_for_each_nm_of_path_cm2_V_s": 2.12}, "LAK": {"sign": "as of holes", "Hall_density_1e22_per_cm3": 1.75, "Hall_density_per_atom": 0.368, "Hall_mobility_for_each_nm_of_path_cm2_V_s": 1.77}, "HSE06": {"sign": "as of holes", "Hall_density_1e22_per_cm3": 2.11, "Hall_density_per_atom": 0.443, "Hall_mobility_for_each_nm_of_path_cm2_V_s": 1.4}, "r²SCAN with spin–orbit coupling": {"sign": "as of holes", "Hall_density_1e22_per_cm3": 1.73, "Hall_density_per_atom": 0.362, "Hall_mobility_for_each_nm_of_path_cm2_V_s": 1.73}}, "by_band_in_r²SCAN_for_equal_paths": {"about": "The bands near the Fermi level, upwards in energy, but for those with next to no part. Two that a screw axis sticks together on a face of the zone count as one.", "bands": [{"percent_of_the_conductivity": 0.0, "part_of_the_mean_Hall_coefficient_1e-10_m3_C": 0.011}, {"percent_of_the_conductivity": 17.5, "part_of_the_mean_Hall_coefficient_1e-10_m3_C": 2.37}, {"percent_of_the_conductivity": 32.2, "part_of_the_mean_Hall_coefficient_1e-10_m3_C": 0.562}, {"percent_of_the_conductivity": 35.5, "part_of_the_mean_Hall_coefficient_1e-10_m3_C": 2.17}, {"percent_of_the_conductivity": 14.8, "part_of_the_mean_Hall_coefficient_1e-10_m3_C": -1.49}, {"percent_of_the_conductivity": 0.0, "part_of_the_mean_Hall_coefficient_1e-10_m3_C": -0.008}]}, "magnetoresistance": {"about": "The rise of the resistivity in a field, in % and to no finer than 0.001, for equal paths. It depends only on the field times the path. A mean is over fields and currents along x, y and z. These values have no lab check.", "transverse_mean": {"r²SCAN": {"100 T nm": 1.2, "1000 T nm": 33.0}, "PBEsol": {"100 T nm": 1.3, "1000 T nm": 32.0}, "LAK": {"100 T nm": 1.2, "1000 T nm": 33.0}, "HSE06": {"100 T nm": 1.5, "1000 T nm": 36.0}, "r²SCAN with spin–orbit coupling": {"100 T nm": 1.1, "1000 T nm": 32.0}}, "longitudinal_mean": {"r²SCAN": {"100 T nm": 0.48, "1000 T nm": 11.0}, "PBEsol": {"100 T nm": 0.56, "1000 T nm": 11.0}, "LAK": {"100 T nm": 0.49, "1000 T nm": 11.0}, "HSE06": {"100 T nm": 0.56, "1000 T nm": 11.0}, "r²SCAN with spin–orbit coupling": {"100 T nm": 0.44, "1000 T nm": 11.0}}, "in_r²SCAN_at_100_T_nm": {"field along x": {"current along x": 0.69, "current along y": 1.9, "current along z": 0.71}, "field along y": {"current along x": 1.9, "current along y": 0.68, "current along z": 0.71}, "field along z": {"current along x": 0.87, "current along y": 0.87, "current along z": 0.063}}}, "Fermi_surface": {"r²SCAN": {"rho_lambda_1e-16_ohm_m2": {"along a": 28.0, "along c": 13.1, "mean": 20.3}, "mean_speed_1e5_m_s": 4.62, "ballistic_conductance_1e15_S_m2": {"(0001)": 0.487, "(10-10)": 0.292, "(11-20)": 0.298, "(10-11)": 0.446}}, "PBEsol": {"rho_lambda_1e-16_ohm_m2": {"along a": 27.5, "along c": 12.2, "mean": 19.4}, "mean_speed_1e5_m_s": 4.24, "ballistic_conductance_1e15_S_m2": {"(0001)": 0.517, "(10-10)": 0.301, "(11-20)": 0.307, "(10-11)": 0.473}}, "LAK": {"rho_lambda_1e-16_ohm_m2": {"along a": 27.1, "along c": 13.3, "mean": 20.1}, "mean_speed_1e5_m_s": 4.67, "ballistic_conductance_1e15_S_m2": {"(0001)": 0.483, "(10-10)": 0.299, "(11-20)": 0.304, "(10-11)": 0.444}}, "HSE06": {"rho_lambda_1e-16_ohm_m2": {"along a": 27.2, "along c": 14.5, "mean": 21.0}, "mean_speed_1e5_m_s": 5.59, "ballistic_conductance_1e15_S_m2": {"(0001)": 0.445, "(10-10)": 0.293, "(11-20)": 0.297, "(10-11)": 0.418}}, "r²SCAN with spin–orbit coupling": {"rho_lambda_1e-16_ohm_m2": {"along a": 28.6, "along c": 13.5, "mean": 20.8}, "mean_speed_1e5_m_s": 4.41, "ballistic_conductance_1e15_S_m2": {"(0001)": 0.473, "(10-10)": 0.285, "(11-20)": 0.29, "(10-11)": 0.434}}}, "at_0_K": {"Hall_coefficient_1e-10_m3_C": {"r²SCAN": {"equal_mean_free_paths": {"field along a": -0.136, "field along c": 12.1, "mean": 3.93}, "equal_relaxation_times": {"field along a": 1.21, "field along c": 13.3, "mean": 5.24}}}, "largest_change_of_a_component_with_finer_meshes_and_sheets_in_r²SCAN": {"equal_mean_free_paths": {"1e-10_m3_C": 0.01, "percent_of_the_largest_component": 0.1}, "equal_relaxation_times": {"1e-10_m3_C": 0.015, "percent_of_the_largest_component": 0.1}}}, "copper_calculated_likewise": {"Hall_coefficient_at_295_K_1e-10_m3_C": {"with_the_phonons'_scattering": {"r²SCAN": -0.399, "PBEsol": -0.389, "RPBE": -0.477}, "equal_mean_free_paths": {"r²SCAN": -0.357, "PBEsol": -0.358, "LAK": -0.35, "HSE06": -0.375}, "equal_relaxation_times": {"r²SCAN": -0.452, "PBEsol": -0.453, "LAK": -0.444, "HSE06": -0.472}}, "transverse_magnetoresistance_at_100_T_nm_percent": {"r²SCAN": 0.027, "PBEsol": 0.027, "LAK": 0.027, "HSE06": 0.028}}, "structure_in_r²SCAN": {"conventional_cell": {"lengths_A": [7.5621, 7.5621, 3.8073], "angles_deg": [90.0, 90.0, 120.0]}, "primitive_vectors_A": [[7.5621, 0.0, 0.0], [-3.781, 6.5489, 0.0], [0.0, 0.0, 3.8073]], "fractional_sites": [["Y", 0.4053, 0.0, 0.0], ["Y", 0.0, 0.4053, 0.0], ["Y", 0.5947, 0.5947, 0.0], ["Rh", 0.0, 0.0, 0.0], ["Rh", 0.3333, 0.6667, 0.5], ["Rh", 0.6667, 0.3333, 0.5], ["Sn", 0.7379, 0.0, 0.5], ["Sn", 0.0, 0.7379, 0.5], ["Sn", 0.2621, 0.2621, 0.5]]}, "notes_on_the_results": {"doubts": ["In HSE06 the program warned of a possible lower state, with a gap or unpaired spins, though true metals can get that warning too. None was searched for.", "For a field along at least one axis, the Hall coefficient's sign depends on the scattering.", "In r²SCAN its ρλ differs 2.1-fold between directions, so a polycrystal's Hall coefficient can lie far from this mean."]}, "run_times": ["r²SCAN relaxation of the crystal, with a search for lower electronic states, in our DFT code (9 atoms): 162 s on 32 vCPUs (Intel Xeon).", "r²SCAN Fermi sheets at 295 K, with their orbits in a magnetic field, in our DFT code (9 atoms): 368 s on 16 vCPUs (Intel Xeon).", "r²SCAN Fermi sheets at 0 K, with their orbits in a magnetic field, in our DFT code, 2 runs (9 atoms): 43 to 59 s each on 16 vCPUs (AMD EPYC, Intel Xeon).", "PBEsol Fermi sheets at 295 K, with their orbits in a magnetic field, in our DFT code (9 atoms): 402 s on 16 vCPUs (Intel Xeon).", "LAK Fermi sheets at 295 K, with their orbits in a magnetic field, in our DFT code (9 atoms): 313 s on 16 vCPUs (Intel Xeon).", "HSE06 Fermi sheets at 295 K, with their orbits in a magnetic field, in our DFT code (9 atoms): 175 s on 16 vCPUs (AMD EPYC).", "r²SCAN with spin–orbit coupling Fermi sheets at 295 K, with their orbits in a magnetic field, in our DFT code, in which at least one calculation stopped for want of memory: 277 s on 16 vCPUs (Intel Xeon).", "r²SCAN with spin–orbit coupling Fermi sheets at 295 K, with their orbits in a magnetic field, in our DFT code (9 atoms): 70 s on 16 vCPUs (Intel Xeon).", "r²SCAN with spin–orbit coupling Fermi sheets at 295 K, for the sum over their triangles, in our DFT code (9 atoms): 71 s on 16 vCPUs (AMD EPYC)."]}